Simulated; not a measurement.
{"formula": "AlRhO3", "space_group": "P6_3/mmc", "property": "electric field gradients and quadrupole couplings", "method": {"name": "r²SCAN", "program": "dft", "known_error": "In our tests on 74 crystals, 83 quadrupole couplings of various elements lay typically 10% from the measured ones, and within 25% four times in five, though small ones can be far off."}, "notes": ["The gradients are for atoms at rest. Vzz is the tensor's principal value of largest size. A coupling is the size of eQVzz/h, for the isotope's tabulated quadrupole moment Q (Stone, IAEA, INDC(NDS)-0833, 2021). A site's number counts its element's sites in the structure's order.", "The remaining notes are on the crystal's structure and ground state.", "In our tests on compounds of Rh, Ir, Pd, Pt or Au with oxygen or a halogen, the gap in r²SCAN was typically 30 to 50% narrower than HSE06's, which may itself be too wide."], "structure": {"cell": {"a": 3.116, "c": 11.757}, "sites": [["Al", "2c", "1/3", "2/3", 0.25], ["Rh", "2a", 0, 0, 0], ["O", "2b", 0, 0, 0.25], ["O", "4f", "1/3", "2/3", 0.0861]], "relaxed_in": "r²SCAN", "starting_structure": "a calculated one from the Materials Project"}, "values": {"sites": {"Al": {"Vzz_1e21_V_per_m2": -0.177, "asymmetry": 0.0, "Vzz_axis": "along c (towards a neighbouring O)", "isotope": "27Al", "quadrupole_coupling_size_MHz": 0.626, "highest_NQR_line_MHz": 0.188}, "Rh": {"Vzz_1e21_V_per_m2": -1.34, "asymmetry": 0.0}, "O1": {"Vzz_1e21_V_per_m2": -9.4, "asymmetry": 0.0, "isotope": "17O", "quadrupole_coupling_size_MHz": 5.82, "highest_NQR_line_MHz": 1.75}, "O2": {"Vzz_1e21_V_per_m2": -1.48, "asymmetry": 0.0, "isotope": "17O", "quadrupole_coupling_size_MHz": 0.914, "highest_NQR_line_MHz": 0.274}}}, "ground_state": {"method": "r²SCAN", "program": "dft", "energy_above_hull_meV_per_atom": 39, "magnetic_order": "none"}, "notes_on_the_results": {"notes": ["By Löwdin's projections, Al's p orbital along the axis of Vzz holds 0.45 electrons, and the two across it 0.39 each on average. These counts move charge from anions to cations, so they compare only between sites with like neighbours, and to about 0.03 electron. In our tests an imbalance of under 0.2 electron followed the gradient poorly.", "The remaining notes are on the crystal's structure and ground state.", "The crystal lies 39 meV per atom above another structure of this formula, one from our own calculations in space group P6_3/mmc too but with its atoms arranged differently."]}, "run_times": {"this_property": ["r²SCAN single point with electric field gradients (10 atoms, 576 k-points): 6 s on 4 vCPUs (AMD EPYC).", "r²SCAN single point (10 atoms, 576 k-points): 9 s on 4 vCPUs (AMD EPYC).", "Together these used 60 vCPU-seconds."]}}